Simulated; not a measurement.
{"formula": "ZrNi", "space_group": "Cmcm", "property": "the elastic constants, and the bulk, shear and Young's moduli, in a hybrid", "method": {"name": "small strains in a hybrid, starting from the crystal as relaxed in B3LYP", "program": "dft", "run_in": "B3LYP", "as_run": ["The DFT code strained the relaxed crystal in B3LYP. Its stresses are corrected for a coarse k-mesh by runs of r²SCAN. r²SCAN has next to no gap there, so that correction is rough. With unscreened exchange a metal's shear constants may be further off."], "in_general": "The crystal is strained slightly along each independent direction, in the hybrid that relaxed it and its own magnetic order. Each cell's atoms are relaxed on a coarse k-mesh, and r²SCAN's change of stress on a fine one corrects for that, except in a magnetic or correlated insulator, or where a strain nearly closes r²SCAN's gap. The moduli are Hill's means at 0 K. The DFT code relaxes the crystal and each strained cell's atoms, and gives the stresses. Our own scripts combine them and fit the constants.", "caveats": ["Those differ slightly, which adds to the error of any difference between the runs, and can by itself fail a check."]}, "caution": "Some of these results are doubtful; see the notes after them.", "structure": {"cell": {"a": 3.279, "b": 10.143, "c": 4.081}, "sites": [["Zr", "4c", 0, 0.137, 0.25], ["Ni", "4c", 0, 0.4152, 0.25]], "relaxed_in": "B3LYP", "starting_structure": "a measured one from the Crystallography Open Database"}, "values": {"bulk_modulus_in_GPa": 140, "shear_modulus_in_GPa": 41, "Young's_modulus_in_GPa": 111}, "notes_on_the_results": {"notes": ["The DFT code strained the relaxed crystal in B3LYP. Its stresses are corrected for a coarse k-mesh by runs of r²SCAN. r²SCAN has next to no gap there, so that correction is rough. With unscreened exchange a metal's shear constants may be further off.", "Elastic constants in GPa (atoms relaxed under strains of about 2%, x along a and y in the plane of a and b): C₁₁ = 199, C₁₂ = 95.6, C₁₃ = 121, C₂₂ = 192, C₂₃ = 119, C₃₃ = 202, C₄₄ = 92.7, C₅₅ = 61.9, C₆₆ = 11.4.", "A polycrystal, by Hill's mean: bulk modulus 140 GPa, shear modulus 40.5 GPa, Young's modulus 111 GPa, Poisson's ratio 0.37. The crystal is so anisotropic that the mean is only a rough guide, since Reuss's and Voigt's bounds put the shear modulus between 30.7 and 50.4 GPa.", "With 576 k-points on the coarse mesh in place of 384, the bulk and shear moduli are 140 and 39.3 GPa, and single strains' stiffnesses move by up to 16%.", "Held at the hybrid's lattice and not its own, and with its atoms relaxed, r²SCAN gives a bulk modulus of 131 GPa and a shear modulus of 38.2 GPa."], "on_the_method": {"caveats": ["With 576 k-points on the coarse mesh in place of 384, the bulk and shear moduli are 140 and 39.3 GPa, and single strains' stiffnesses move by up to 16%."]}}, "run_times": {"this_calculation": ["r²SCAN relaxation in a fixed cell for the elastic constants, 7 runs (4 atoms, 8,712 k-points): from 61 s (4 steps) to 3.6 min (6 steps) on 16 vCPUs, summing to 17 min.", "B3LYP relaxation in a fixed cell for the elastic constants, 6 runs (4 atoms, 384 k-points): from 3.1 min to 5.2 min (both of those: 4 steps) on 16 vCPUs, summing to 25 min.", "r²SCAN single point for the elastic constants, 12 runs (4 atoms): from 6 s (384 k-points) to 12 s (576 k-points) on 4 vCPUs, summing to 1.8 min.", "r²SCAN single point for the elastic constants, 6 runs (4 atoms, 8,712 k-points): 21 to 53 s each on 16 vCPUs, summing to 3.4 min.", "B3LYP single point for the elastic constants, 6 runs (4 atoms, 576 k-points): 98 s to 3.1 min each on 16 vCPUs, summing to 13 min.", "Together these used 15 vCPU-hours."]}}